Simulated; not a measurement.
{"material": "amorphous Ge₃₉As₃₁Te₃₀", "family": "selector and phase-change alloys", "design": {"base": "Te", "second": "Ge", "second_percent": 39, "third": "As", "third_percent": 31, "fourth": null, "fourth_percent": 0}, "nominal_atomic_percent": {"As": 31.0, "Ge": 39.0, "Te": 30.0}, "method": "One cell of this glass, which learned potentials quenched from the melt and DFT then relaxed. One cell's values scatter about the glass's. The melts were cooled under a load, which was chosen to bring six trial glasses near their measured densities. So fast a quench leaves more disorder than a real glass has, and the composition may really crystallise or unmix. VASP then calculated the cells in r²SCAN+rVV10 at one k-point, without spin. A cell counts as relaxed if no force is over 0.15 eV/Å. A learned potential proposes how the ions follow a strain or a field, and directions in which it slides are pinned. That can leave one cell's modulus a fifth too high. The moduli are Voigt's averages, an upper bound. Neighbours are counted within 0.4 Å of the sum of their covalent radii but not across four-membered rings, and their means are over the atoms. The mean bond length averages each kind of bond's median. The formation energy is from the elements' crystals and molecules, whose runs had their own cutoff and k-meshes, with no correction. The electrons' responses are plain r²SCAN's. The spectrum is of independent electrons on a finer mesh, with the empty bands raised by HSE06's shift. Tauc's line is fitted where α is 100,000 to 400,000 per cm. The index is at 1550 nm, from that spectrum alone. The index leaves out the defects' absorption, below the Tauc gap or under 0.25 eV in r²SCAN. A nearly gapless cell's index can be a fifth from the others'.", "check_against_measurements": {"summary": "Against measurements on chalcogenide films and glasses, this method's mean error, and its root-mean-square error in a change, were: density 3% low and 4% (32 cases, and 1 with no value); Young's modulus 14% low and 20% (32 cases); index 7% high and 11% (18 cases); dielectric constant κ 4% high and 24% (8 cases, and 2 with no value); Tauc gap 22% low and 29% (27 cases). Over amorphous materials of all sorts, they were 1% high and 2% for 50 bond lengths, and 1% high and 13% for 53 coordination numbers. Between like materials the Tauc gap did no better than predicting no change. There were too few cases to judge dielectric constant κ. No formation energy or thermal conductivity was compared.", "properties": {"density": {"bar": "met", "least_change_taken_as_resolved": "10%"}, "Young's modulus": {"bar": "missed, with an error in a change of 20%, against a bar of 13% and 44% for predicting no change", "least_change_taken_as_resolved": "22%"}, "refractive index": {"bar": "missed, with an error in a change of 11%, against a bar of 3.5% and 22% for predicting no change", "least_change_taken_as_resolved": "13%"}, "mean bond length": {"bar": "missed, with an error in a change of 2.7% among films, against a bar of 2% and 22% for predicting no change", "least_change_taken_as_resolved": "4%"}, "mean coordination number": {"bar": "missed, with an error in a change of 13% (15% among films), against a bar of 10% and 69% for predicting no change", "least_change_taken_as_resolved": "17%"}}, "failed": {"Tauc gap, between like materials": "an error in a change of 29%, against a bar of 9% and 24% for predicting no change"}}, "atoms_in_the_cell": {"As": 32, "Ge": 40, "Te": 31}, "density_g_per_cm3": 5.249, "youngs_modulus_gpa": 32.123, "mean_coordination": 3.107, "mean_bond_length_angstrom": 2.566, "formation_energy_ev_per_atom": 0.085, "bulk_modulus_gpa": 23.656, "shear_modulus_gpa": 12.61, "failures": [], "structure_from_the_learned_potential": {"cubic_cell_side_angstrom": 14.335, "positions_angstrom": {"As": [[13.6, 1.154, 7.332], [0.83, 8.697, 11.719], [3.14, 2.545, 1.655], [3.233, 1.421, 13.838], [12.965, 5.621, 6.45], [3.823, 10.649, 9.528], [6.489, 10.678, 0.587], [11.787, 2.178, 8.612], [5.14, 9.177, 6.115], [1.816, 5.538, 12.969], [11.647, 9.215, 7.061], [9.839, 9.133, 0.57], [5.047, 14.117, 0.113], [1.387, 3.869, 4.315], [12.344, 11.34, 12.786], [11.859, 5.339, 0.652], [11.183, 1.783, 2.571], [13.41, 4.742, 4.189], [2.062, 12.314, 9.037], [9.154, 0.567, 2.006], [14.178, 11.29, 9.115], [6.906, 1.316, 13.882], [7.419, 9.421, 7.041], [14.032, 6.456, 0.714], [11.994, 8.254, 3.547], [1.8, 7.912, 3.544], [3.871, 10.959, 11.991], [11.209, 7.232, 5.652], [0.752, 2.688, 2.227], [10.445, 0.615, 13.442], [7.528, 8.497, 0.948], [12.368, 1.5, 0.366]], "Ge": [[13.171, 13.52, 8.782], [4.635, 9.876, 2.087], [13.636, 13.759, 0.976], [2.285, 12.352, 6.61], [4.699, 6.689, 7.053], [7.467, 2.471, 1.764], [6.246, 10.255, 12.465], [5.031, 13.197, 12.154], [11.163, 4.053, 7.186], [11.336, 9.702, 11.286], [8.248, 1.169, 6.377], [0.354, 11.346, 11.79], [13.93, 6.887, 3.114], [4.375, 11.521, 5.662], [11.594, 4.484, 10.965], [2.367, 8.694, 9.756], [13.985, 9.897, 7.093], [5.528, 8.303, 3.853], [2.629, 5.651, 3.079], [10.157, 2.625, 11.94], [10.825, 5.929, 12.833], [4.682, 0.515, 7.803], [10.836, 13.253, 9.551], [8.82, 9.964, 5.001], [0.496, 10.488, 1.768], [0.947, 1.956, 9.092], [9.864, 8.244, 12.619], [9.751, 0.791, 8.366], [4.925, 3.122, 10.777], [6.973, 3.876, 9.451], [11.673, 13.535, 11.848], [8.024, 0.029, 4.111], [12.031, 14.072, 3.69], [3.033, 4.833, 0.739], [5.179, 2.865, 13.184], [3.102, 4.845, 10.899], [10.652, 7.128, 1.808], [7.891, 8.32, 3.364], [11.251, 10.643, 5.001], [13.815, 3.463, 10.487]], "Te": [[8.755, 4.34, 13.321], [0.408, 0.248, 3.338], [1.324, 12.4, 14.291], [2.548, 8.657, 1.03], [10.108, 5.53, 9.091], [6.188, 12.842, 7.029], [7.528, 11.769, 3.674], [8.722, 5.893, 2.995], [14.098, 0.055, 11.208], [10.983, 13.289, 5.943], [5.017, 5.72, 4.102], [3.708, 12.045, 3.17], [7.479, 8.08, 11.559], [3.857, 0.673, 10.43], [2.598, 0.581, 6.206], [7.407, 12.406, 11.485], [13.091, 7.962, 10.336], [5.766, 1.13, 3.458], [6.058, 2.709, 7.154], [9.437, 3.316, 5.38], [0.381, 3.397, 12.951], [0.329, 11.496, 5.135], [5.475, 5.2, 0.022], [4.4, 7.043, 10.149], [9.872, 10.863, 9.447], [13.254, 8.916, 0.129], [11.946, 12.055, 1.989], [7.393, 6.78, 6.938], [1.613, 8.209, 7.254], [8.21, 1.607, 10.398], [1.24, 4.905, 9.006]]}}, "structure_relaxed_by_dft": {"cubic_cell_side_angstrom": 14.308, "positions_angstrom": {"As": [[13.524, 1.127, 7.151], [0.827, 8.719, 11.658], [3.048, 2.637, 1.756], [3.216, 1.368, 13.993], [12.902, 5.748, 6.477], [3.877, 10.762, 9.482], [6.481, 10.546, 0.612], [11.753, 2.182, 8.53], [5.104, 9.109, 6.143], [1.747, 5.549, 12.859], [11.611, 9.282, 7.017], [9.806, 9.088, 0.528], [5.08, 14.071, 0.362], [1.301, 3.938, 4.403], [12.365, 11.223, 12.703], [11.867, 5.281, 0.671], [11.172, 1.907, 2.564], [13.322, 4.839, 4.243], [2.095, 12.427, 8.997], [9.116, 0.692, 2.076], [14.223, 11.326, 9.091], [6.888, 1.272, 13.904], [7.381, 9.5, 6.98], [14.059, 6.379, 0.713], [12.018, 8.351, 3.502], [1.832, 7.967, 3.521], [3.873, 10.935, 11.961], [11.149, 7.313, 5.578], [0.644, 2.762, 2.316], [10.399, 0.516, 13.48], [7.508, 8.334, 0.892], [12.313, 1.582, 0.313]], "Ge": [[13.138, 13.538, 8.763], [4.63, 9.76, 2.101], [13.578, 13.841, 1.034], [2.297, 12.471, 6.55], [4.729, 6.61, 7.073], [7.361, 2.568, 1.763], [6.248, 10.198, 12.421], [5.041, 13.191, 12.332], [11.109, 4.144, 7.196], [11.344, 9.599, 11.192], [8.231, 1.271, 6.375], [0.416, 11.328, 11.73], [13.932, 6.927, 3.097], [4.403, 11.486, 5.704], [11.67, 4.309, 10.943], [2.38, 8.775, 9.66], [13.963, 9.943, 7.037], [5.5, 8.203, 3.886], [2.618, 5.665, 3.121], [10.135, 2.509, 11.971], [10.878, 5.822, 12.793], [4.604, 0.097, 7.936], [10.797, 13.12, 9.536], [8.725, 10.028, 4.87], [0.341, 10.484, 1.75], [1.212, 1.917, 8.584], [9.91, 8.149, 12.582], [9.733, 0.736, 8.343], [4.905, 3.109, 10.875], [6.954, 3.788, 9.501], [11.602, 13.408, 11.862], [7.858, 0.127, 4.128], [11.979, 14.143, 3.694], [2.916, 4.906, 0.746], [5.139, 2.846, 13.294], [3.083, 4.865, 10.788], [10.707, 7.145, 1.774], [7.858, 8.286, 3.324], [11.152, 10.717, 4.97], [13.897, 3.129, 10.364]], "Te": [[8.767, 4.27, 13.337], [0.417, 0.302, 3.361], [1.265, 12.444, 0.025], [2.523, 8.618, 0.998], [10.092, 5.523, 9.208], [6.485, 12.545, 6.888], [7.702, 11.861, 3.32], [8.824, 5.886, 3.021], [13.892, 0.179, 11.16], [10.781, 13.291, 5.851], [5.027, 5.611, 4.113], [3.769, 11.943, 3.213], [7.494, 7.968, 11.56], [3.794, 0.667, 10.678], [2.616, 0.725, 6.004], [7.43, 12.394, 11.55], [13.09, 7.844, 10.275], [5.598, 1.254, 3.472], [5.943, 2.44, 7.329], [9.375, 3.426, 5.394], [0.61, 3.239, 12.845], [0.257, 11.636, 5.143], [5.403, 5.2, 0.143], [4.395, 7.086, 10.044], [9.729, 10.763, 9.453], [13.248, 8.802, 14.301], [11.883, 12.075, 2.023], [7.408, 6.742, 6.932], [1.585, 8.21, 7.167], [8.205, 1.517, 10.397], [1.318, 4.765, 8.758]]}}, "run_times": ["melt and quench on a learned NEP in LAMMPS, and an anneal on PET-MAD-S 1.6, 6 runs (97 to 103 atoms): 683 to 1,017 s each on 4 vCPUs (AMD EPYC, Intel Xeon).", "r²SCAN+rVV10 relaxation in VASP, 6 runs (97 to 103 atoms): 374 to 1,171 s each on 16 vCPUs (AMD EPYC, Intel Xeon).", "r²SCAN response to a field in VASP, 2 runs (97 atoms): 3,682 to 7,134 s each on 16 vCPUs (AMD EPYC, Intel Xeon).", "r²SCAN+rVV10 elastic constants in VASP, 6 runs (97 to 103 atoms): 760 to 1,386 s each on 16 vCPUs (AMD EPYC, Intel Xeon).", "HSE06 levels in VASP, 4 runs (97 to 103 atoms): 191 to 267 s each on 16 vCPUs (AMD EPYC).", "r²SCAN optical spectrum in VASP, 4 runs (97 to 103 atoms): 506 to 739 s each on 16 vCPUs (AMD EPYC, Intel Xeon).", "r²SCAN response to a field in VASP, with no result, 2 runs: 52 to 86 s each on 16 vCPUs (AMD EPYC, Intel Xeon)."]}